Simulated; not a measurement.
{"series": "Al(N(CH3)2)(iPr-amd)* (iPr-amd is N,N'-diisopropylacetamidinate, C8H17N2), on the clean faces of conductors", "what_changes": "the face", "about": "These values are gathered from the members' own records, and the series may have further members that aren't given here. A pair of members is compared in the methods that have both. The methods disagree on it if two put it in opposite orders, each by more than any stated margin, and it's otherwise too close to tell if one is within that margin. Signs are counted likewise. A percentage is null where the mean size is within the margin. Agreement between methods doesn't show that they're right.", "quantities": [{"quantity": "the energy of Al(solid) + 10 CH4(g) + 3 NH3(g) → Al(N(CH3)2)(iPr-amd)* + 13 H2(g), in eV", "methods_and_checks": ["Plane-wave PAW DFT. rev-vdW-DF2 made the structures and vibrations, from starts that learned potentials proposed, and r²SCAN+rVV10, optB88-vdW and RPBE are single points on those structures. optB88-vdW is close kin to rev-vdW-DF2, so their agreement shows little, and RPBE has no dispersion, so it binds large fragments too weakly. A star marks what is adsorbed. Each fragment is alone in its cell on a clean face, where a film that grows is crowded and rough. Energies are electronic, with no zero-point energy unless they say so. Against 9 binding energies of H, O and small molecules on Ru, Rh and Ir, derived from measurements, the mean absolute error was 0.33 eV (29% of the mean size) in rev-vdW-DF2, 0.49 (43%) in r²SCAN+rVV10, 0.33 (29%) in optB88-vdW and 0.29 (25%) in RPBE. In rev-vdW-DF2, all of them were too strong. RPBE's error is mostly that of NH₃ and two alkanes, which it binds too weakly or not at all. In rev-vdW-DF2, 7 differences between them of over 0.2 eV (0.61 on average) were 25% off, and 100% had the right sign. So rev-vdW-DF2 missed our pass mark (0.2 eV and 25%, with differences under 50% off and 85% right in sign). Trends between faces are barely tested. No measured case had a halogen, a precursor or a large ligand, or was on Mo or a compound. In all 26 whole reactions that were checked against tabulated enthalpies (of metal halides, carbonyls and RuO₄), all four methods put the way from the gaseous precursor to the film too far uphill, by a mean 1.6 to 1.9 eV a molecule (47% to 57% of the mean size). Their spread doesn't show this error, and how it's shared among the steps is unknown."], "members": [{"member": "CoAl(110)", "rev-vdW-DF2": 4.76, "r²SCAN+rVV10": 5.71, "optB88-vdW": 4.29, "RPBE": 8.85}, {"member": "NiAl(100)", "rev-vdW-DF2": 4.82, "r²SCAN+rVV10": 5.79, "optB88-vdW": 4.31, "RPBE": 9.4}, {"member": "NiAl(110)", "rev-vdW-DF2": 5.05, "r²SCAN+rVV10": 5.97, "optB88-vdW": 4.59, "RPBE": 9.1}, {"member": "Ni₂Al₃(10-11)", "rev-vdW-DF2": 5.18, "r²SCAN+rVV10": 6.24, "optB88-vdW": 4.69, "RPBE": 9.64}, {"member": "η₂-CuAl(001)", "rev-vdW-DF2": 5.37, "r²SCAN+rVV10": 6.31, "optB88-vdW": 4.89, "RPBE": 9.32}, {"member": "θ-CuAl₂(001)", "rev-vdW-DF2": 5.57, "r²SCAN+rVV10": 6.63, "optB88-vdW": 5.11, "RPBE": 9.42}, {"member": "θ-CuAl₂(101)", "rev-vdW-DF2": 5.36, "r²SCAN+rVV10": 6.13, "optB88-vdW": 4.92, "RPBE": 9.25}], "agreement": {"margin": 0.05, "all methods but RPBE": {"on_each_member's_sign": {"agree": 7, "disagree": 0}, "on_each_pair's_order": {"agree": 18, "disagree": 1, "too_close_to_tell": 2}}, "all methods": {"on_each_member's_sign": {"agree": 7, "disagree": 0}, "on_each_pair's_order": {"agree": 12, "disagree": 6, "too_close_to_tell": 3}}, "r²SCAN+rVV10 against rev-vdW-DF2": {"on_each_member's_sign": {"agree": 7, "disagree": 0}, "on_each_pair's_order": {"agree": 19, "disagree": 1, "too_close_to_tell": 1}, "mean_difference": 0.953, "mean_absolute_difference_as_percent_of_the_mean_size": 18.5, "mean_absolute_difference_in_changes_between_members_as_percent_of_their_mean_size": 30.7}, "optB88-vdW against rev-vdW-DF2": {"on_each_member's_sign": {"agree": 7, "disagree": 0}, "on_each_pair's_order": {"agree": 19, "disagree": 0, "too_close_to_tell": 2}, "mean_difference": -0.473, "mean_absolute_difference_as_percent_of_the_mean_size": 9.2, "mean_absolute_difference_in_changes_between_members_as_percent_of_their_mean_size": 7.6}, "RPBE against rev-vdW-DF2": {"on_each_member's_sign": {"agree": 7, "disagree": 0}, "on_each_pair's_order": {"agree": 13, "disagree": 6, "too_close_to_tell": 2}, "mean_difference": 4.12, "mean_absolute_difference_as_percent_of_the_mean_size": 80.0, "mean_absolute_difference_in_changes_between_members_as_percent_of_their_mean_size": 90.4}}}]}